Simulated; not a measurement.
{"formula": "InIr2Te3", "space_group": "P-3m1", "property": "Bader charges", "method": {"name": "r²SCAN+rVV10, with Bader's analysis of the density", "program": "our DFT code", "known_error": "In our tests on over 100 crystals, our DFT code's and VASP's mean charges of an element differed by 0.01 e in the median, and by about 0.3 e at most, in perchlorates, where our DFT code's match a calculation with all the electrons."}, "notes": ["Sites are numbered by element in the order of the structure's list, and are given only where an element's atoms differ by 0.05 e or more.", "A Bader charge is not an oxidation state: in a salt it's usually smaller, and in an alloy it also counts how the atoms share the space.", "Our own script averages the atoms' charges, and gives any maximum of the density on a bond between two like atoms of a non-metal or metalloid to those atoms.", "Electrons between the atoms, as in an electride, count as an atom's unless the density has a maximum there.", "The values leave out spin–orbit coupling."], "values": {"mean_charges_e": {"In": 0.76, "Ir": -0.56, "Te": 0.12}, "charges_of_unlike_sites_e": {"Ir1": -0.35, "Ir2": -0.63}, "mean_basin_volumes_Å3": {"In": 20.9, "Ir": 21.2, "Te": 26.5}}, "structure": {"cell": {"a": 7.739, "c": 5.512}, "sites": [["In", "2d", "1/3", "2/3", 0.2866], ["Ir", "1a", 0, 0, 0], ["Ir", "3e", 0.5, 0, 0], ["Te", "6i", 0.1706, 0.8294, 0.7465]], "relaxed_in": "r²SCAN+rVV10", "starting_structure": "a calculated one from the Alexandria database"}, "ground_state": {"method": "r²SCAN+rVV10", "program": "our DFT code", "energy_above_hull_meV_per_atom": 112, "magnetic_order": "none"}, "run_times": {"this_property": ["Our DFT code, r²SCAN+rVV10 single point with Bader charges (12 atoms, 432 k-points): 17 s on 16 vCPUs (Intel Xeon)."]}}